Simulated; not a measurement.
{"formula": "Sr4Ta2O9", "space_group": "P-3c1", "property": "band gap under pressure", "method": {"name": "r²SCAN, from cells of slightly less and more volume with the shape and atoms relaxed, at 0 K", "program": "dft", "known_error": "In our tests of r²SCAN on nine mostly stiff crystals without moments, the gap's dE/d ln V was on average 1.0 eV from the measured one and its dE/dP 7 meV per GPa, though a soft crystal's error per GPa can be many times that."}, "notes": ["The slopes leave out spin–orbit coupling, which can change them.", "The remaining notes are on the crystal's structure and ground state.", "In a wide-gap oxide of Ti, V, Nb, Ta, Mo or W, the gap in r²SCAN is typically 0 to 15% below the measured edge of absorption, by our tests."], "values": {"gap_slope_with_pressure_meV_per_GPa": 33.6, "gap_slope_with_log_volume_eV": -3.48, "least_direct_gap_slope_with_log_volume_eV": -3.48, "hydrostatic_bulk_modulus_GPa": 104}, "structure": {"cell": {"a": 5.905, "c": 15.168}, "sites": [["Sr", "4d", "1/3", "2/3", 0.0286], ["Sr", "4d", "1/3", "2/3", 0.3008], ["Ta", "4c", 0, 0, 0.1487], ["O", "6f", 0.2478, 0, 0.25], ["O", "12g", 0.0437, 0.3103, 0.9079]], "relaxed_in": "r²SCAN", "starting_structure": "a calculated one from the Materials Project"}, "ground_state": {"method": "r²SCAN", "program": "dft", "energy_above_hull_meV_per_atom": 42, "band_gap_eV": 4.71, "band_gap_with_spin_orbit_eV": 4.71, "magnetic_order": "none"}, "notes_on_the_results": {"notes": ["With 2% less and more volume (steps of 0.02 in ln V), and the shape and atoms relaxed, the pressure changes by +2.16 and −1.98 GPa, which is a bulk modulus of 104 GPa. Each 1% of volume changes a by 0.24% and c by 0.51%.", "The r²SCAN gap changes by +67 meV when squeezed and by −73 meV when stretched, so dE/d ln V is −3.48 eV and dE/dP is 33.6 meV per GPa.", "The gap stays direct, so the least direct gap has nearly the same slope.", "The remaining notes are on the crystal's structure and ground state.", "The crystal lies 42 meV per atom above another structure of this formula, one from Alexandria in space group P2_1/c."]}, "run_times": {"this_property": ["r²SCAN relaxation in a fixed cell, 5 runs (30 atoms, 144 k-points): from 17 s (3 steps) to 29 s (5 steps) on 16 vCPUs (AMD EPYC), summing to 2.1 min.", "r²SCAN single point with band energies, 3 runs (30 atoms, 36 k-points, bands at 20 k-points): 8 to 9 s each on 16 vCPUs (AMD EPYC), summing to 26 s.", "Together these used 40 vCPU-minutes."]}}